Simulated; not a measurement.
{"formula": "C7H4N3OTl", "space_group": "P-1", "property": "Seebeck coefficient against doping and temperature", "of": {"carriers": "electrons"}, "method": {"name": "Boltzmann equation at a constant relaxation time, on r²SCAN's bands with spin–orbit coupling and without rVV10", "program": "The DFT code and BoltzTraP2 26.3.1", "known_error": "In our only tests with gaps over 1 eV in r²SCAN, on three oxides and TiCoSb, whose gaps reach 2.2 eV, it fell short of all 14 measured coefficients, typically by a third. Our checks add no k-points between the lines that a note describes, so a value can occasionally be off by several times what they show, above all where many bands cross near an edge, as in a supercell."}, "notes": ["Each mass is that of one parabolic band with as many electrons and the same conductivity or Seebeck coefficient.", "The values without an axis are for grains of all orientations side by side. In so low a symmetry the axes are the conductivity's principal ones, which are found anew at each doping and temperature.", "While one sign of carrier conducts, the coefficient depends on how the relaxation time changes with energy, and not on its length. The second set of values has scattering in proportion to the density of states, which in doped crystals missed measurements by more, nearly always falling short, and sometimes had the wrong sign.", "The highest power factor is sought among the dopings of 10¹⁷ to 10²¹ per cm³ that give the coefficient the carriers' own sign, and leave the Fermi level within 0.5 eV of the gap.", "Doping only moves the Fermi level in the static crystal's bands, which is crude at 10²¹ per cm³. Phonon drag and polarons are left out, and whether the crystal can be so doped or so heated isn't calculated.", "The remaining notes are on the crystal's structure and ground state.", "The gap in r²SCAN+rVV10 is typically 20 to 30% too narrow, by our tests."], "structure": {"cell": {"a": 3.644, "b": 9.449, "c": 11.804, "alpha": 68.33, "beta": 87.68, "gamma": 79.98}, "sites": [["Tl", "2i", 0.1456, 0.45, 0.3653], ["C", "2i", 0.0368, 0.0442, 0.2408], ["C", "2i", 0.0692, 0.1288, 0.1168], ["C", "2i", 0.09, 0.7163, 0.9311], ["C", "2i", 0.1662, 0.8786, 0.6892], ["C", "2i", 0.2133, 0.8824, 0.2957], ["C", "2i", 0.2795, 0.6497, 0.8542], ["C", "2i", 0.4129, 0.8084, 0.2206], ["O", "2i", 0.3614, 0.6593, 0.4528], ["N", "2i", 0.1952, 0.804, 0.4132], ["N", "2i", 0.3187, 0.7299, 0.7354], ["N", "2i", 0.4207, 0.2548, 0.8378], ["H", "2i", 0.062, 0.6499, 0.0269], ["H", "2i", 0.2025, 0.9392, 0.5926], ["H", "2i", 0.2224, 0.0754, 0.0581], ["H", "2i", 0.4031, 0.5279, 0.8871]], "relaxed_in": "r²SCAN+rVV10", "starting_structure": "a measured one from the Crystallography Open Database"}, "values": {"net_doping_per_cm3": [1e+18, 1e+19, 1e+20, 1e+21], "seebeck_coefficient_microvolt_per_K": {"300 K": [-602, -404, -212, -44], "600 K": [-669, -471, -273, -81], "900 K": [-703, -505, -307, -110]}, "seebeck_coefficient_with_scattering_by_density_of_states_microvolt_per_K": {"300 K": [-554, -356, -166, -36], "600 K": [-635, -437, -241, -62], "900 K": [-675, -477, -279, -85]}, "seebeck_coefficient_by_axis_microvolt_per_K": {"best conducting": {"300 K": [-600, -402, -208, -34], "600 K": [-662, -463, -265, -88], "900 K": [-696, -498, -299, -122]}, "second": {"300 K": [-599, -401, -210, -62], "600 K": [-680, -481, -285, -82], "900 K": [-716, -518, -320, -104]}, "third": {"300 K": [-618, -420, -224, -28], "600 K": [-668, -469, -269, -61], "900 K": [-692, -493, -294, -91]}}, "conductivity_over_relaxation_time_1e18_per_ohm_m_s": {"300 K": [0.011, 0.11, 1.0, 6.8], "600 K": [0.008, 0.079, 0.77, 5.6], "900 K": [0.0059, 0.059, 0.58, 4.4]}, "conductivity_over_relaxation_time_by_axis_1e18_per_ohm_m_s": {"best conducting": {"300 K": [0.015, 0.15, 1.5, 9.1], "600 K": [0.011, 0.11, 1.0, 7.1], "900 K": [0.0079, 0.078, 0.76, 5.7]}, "second": {"300 K": [0.012, 0.12, 1.1, 8.1], "600 K": [0.0089, 0.088, 0.86, 6.9], "900 K": [0.007, 0.07, 0.69, 5.5]}, "third": {"300 K": [0.0052, 0.052, 0.51, 3.3], "600 K": [0.0041, 0.041, 0.4, 2.6], "900 K": [0.003, 0.03, 0.29, 2.0]}}, "undoped_seebeck_coefficient_microvolt_per_K": {"900 K": -566}, "undoped_seebeck_coefficient_with_scattering_by_density_of_states_microvolt_per_K": {"900 K": -700}, "undoped_seebeck_coefficient_by_axis_microvolt_per_K": {"best conducting": {"900 K": -243}, "second": {"900 K": -940}, "third": {"900 K": -692}}, "undoped_conductivity_over_relaxation_time_1e18_per_ohm_m_s": {"900 K": 2.9e-05}, "undoped_conductivity_over_relaxation_time_by_axis_1e18_per_ohm_m_s": {"best conducting": {"900 K": 4.1e-05}, "second": {"900 K": 3.1e-05}, "third": {"900 K": 1.4e-05}}, "undoped_carriers_of_each_sign_per_cm3": {"900 K": 3600000000000000.0}, "fermi_level_above_the_conduction_band_bottom_eV": {"300 K": [-0.12, -0.06, 0.01, 0.12], "600 K": [-0.3, -0.18, -0.06, 0.11], "900 K": [-0.5, -0.32, -0.14, 0.08]}, "conductivity_mass_in_electron_masses": {"300 K": [2.6, 2.6, 2.7, 4.1], "600 K": [3.5, 3.6, 3.7, 5.1], "900 K": [4.7, 4.8, 4.9, 6.4]}, "seebeck_mass_in_electron_masses": {"300 K": [2.3, 2.3, 2.3, 1.5], "600 K": [2.0, 1.9, 1.9, 1.4], "900 K": [1.7, 1.7, 1.7, 1.3]}, "highest_power_factor_over_relaxation_time_1e10_W_per_m_K2_s": {"300 K": 4.9, "600 K": 7.0, "900 K": 7.4}, "doping_at_that_power_factor_per_cm3": {"300 K": 2e+20, "600 K": 3e+20, "900 K": 4e+20}, "seebeck_coefficient_at_that_power_factor_microvolt_per_K": {"300 K": -166, "600 K": -186, "900 K": -195}, "gap_of_these_bands_eV": 1.94}, "ground_state": {"method": "r²SCAN+rVV10", "program": "dft", "energy_above_hull_meV_per_atom": 366, "magnetic_order": "none"}, "notes_on_the_results": {"notes": ["The bands have a gap of 1.94 eV, against a gap of 1.96 eV without spin–orbit coupling.", "Within 0.3 eV of their bottom, the conduction bands have minima at the zone-boundary point k = (0.5, 0, 0) (one valley) and at the zone-boundary point k = (0.5, 0.5, 0) (one valley, 0.27 eV higher). Here k is in the reciprocal axes of the conventional cell. Valleys with a barrier of under 15 meV between them count as one. Where two bands cross, the interpolation can make the crossing look like a valley.", "The sums count the calculated bands' states within 1.2 eV of the band edges, with BoltzTraP2's limit on the Fermi function's argument (fd._FD_XMAX) set to 60. For the second set, our script finds the mean squared velocity at each energy in bins of 0.005 meV, on up to eight randomly shifted k-meshes.", "BoltzTraP2 interpolated the bands from 484 k-points that symmetry leaves distinct, and misses further points near the edges by about 1 meV. The crystal's lattice planes lie up to 11.0 Å apart, so each k-point near a band edge was put on a line of 12 across the zone, at right angles to those planes. As a check, the sums were repeated with lines of half as many, and with a Fourier series that is smoother from one line to the next, each time with other random shifts. That changes the given tables of Seebeck coefficients and conductivities by 4% or less, with a coefficient's size taken as at least 86 μV/K and at most 500.", "The undoped values hang on the gap, and the coefficient above all on the assumption that electrons and holes have the same relaxation time. At 900 K they hold only for a perfect crystal, since a real one's defects can outnumber so few carriers. At 300 and 600 K so few carriers cross the gap that they aren't given."]}, "run_times": {"this_property": ["r²SCAN single point, 2 runs (32 atoms): 7 s (32 k-points) and 18 s (120 k-points) on 16 vCPUs (AMD EPYC).", "r²SCAN single point with band energies, 2 runs (32 atoms, 32 k-points): 14 s (bands at 29 k-points) and 15 s (bands at 105 k-points) on 16 vCPUs (AMD EPYC).", "r²SCAN+SOC single point with band energies, 2 runs (32 atoms, 32 k-points): 35 s (bands at 61 k-points) and 52 s (bands at 104 k-points) on 16 vCPUs (AMD EPYC).", "r²SCAN+SOC single point with band energies, 2 runs (32 atoms, 32 k-points): 3.0 min (bands at 182 k-points) and 3.0 min (bands at 183 k-points) on 16 vCPUs (Intel Xeon).", "BoltzTraP2, band interpolation and Boltzmann transport, 3 runs (32 atoms, 8 bands): from 8 s (244 irreducible k-points) to 11 s (484 irreducible k-points) on 4 vCPUs (AMD EPYC), summing to 30 s.", "BoltzTraP2, band interpolation and search for valleys (32 atoms, 8 bands, 125 irreducible k-points): 2 s on 4 vCPUs (Intel Xeon).", "Together these used 2.3 vCPU-hours."]}}